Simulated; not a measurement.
{"material": "A free film of rutile (P4₂/mnm) TiO2 with (110) faces, 6 layers of cations thick, in a 2×1 cell, at its crystal's own lattice, bare, doped with 1 × (1 Mg for Ti and 1 O vacancy) in the cell", "series": ["A free film of rutile (P4₂/mnm) TiO2 with (110) faces, 6 layers of cations thick, in a 2×1 cell, at its crystal's own lattice, bare, doped with 1 × (a dopant's neutral group) in the cell. What changes is the dopant.", "A free film of TiO2, 6 layers of cations thick, with 4 in each, at its crystal's own lattice, doped with 1 × (1 Mg for Ti and 1 O vacancy) in the cell. What changes is the phase and its face."], "method": "Plane-wave PAW DFT in VASP 6.6.1, with static nuclei and a 600 eV cutoff, on a neutral periodic film of Ti23MgO47 with 14 Å of vacuum and a dipole correction. It was cut from the crystal's r²SCAN+rVV10 structure (indexed on a cell of 4.584, 4.584 and 2.951 Å at 90.0°, 90.0° and 90.0°), with a face of 5.901 × 6.483 Å at 90.0°. Energies are on a 2×1 k-mesh that is shifted off Γ. Levels are on a 2×2 one with Γ, which can miss a band's edge, and so are HSE06's energies, as differences from r²SCAN+rVV10's. One-shot HSE06 is HSE06's energy and levels on r²SCAN+rVV10's orbitals, without self-consistency. There is no vibrational energy, substrate or electrode. The cell has 24 cation sites, 4 in each layer, so the dopants aren't dilute. At each depth the learned potential PET-MAD, with an electrostatic term of ours, searched their sites and surroundings, from the undoped film's r²SCAN+rVV10 structure. The dopants stay in the named layers of cations, or for an anion beside them, and anything that only balances their charge may lie about a layer further. The middle is only 2 layers under a face's, so it isn't the bulk. It is both central layers, which dopants may share, so the sign of the vacuum's step there can depend on which the search took. r²SCAN+rVV10 relaxed the lowest few, with every atom free and steps from PET-MAD, and the other functionals' values are single points on the lowest that keeps the phase, or failing that the lowest. For the solution energy the undoped film takes up 1 cation of rock-salt MgO and gives off 1 cation of rutile TiO2. By our own mark, a doped film keeps its phase if the bonds of the half of its cations that lie furthest from the dopants are, as vectors, within 0.16 Å of the undoped film's on average.", "known_errors": ["r²SCAN+rVV10's segregation energies, against 4 estimated from annealed surfaces (Y in ZrO2 and Al2O3, Ca in MgO and Mg in Al2O3): 143% off on average (our mark is 50%), and 3 are too large in size; 4 of 4 have the right sign. This missed our marks. Their trends across dopants, and the solution energies, are unchecked.", "The crystals' ionisation energies in HSE06, one-shot or self-consistent, against 9 from photoemission on oxides and GaN: 7% off on average (our mark is 10%), and 3 are too large in size; the changes between them are 71% off (mark 50%), and 24 of 27 go the right way. This missed our marks.", "A search with twice the effort, from another seed, found a lower form, by over 0.05 eV a cell, in 3 of 35 of the dopants' depths that keep their phase. The largest gain was 1.05 eV a cell, or 70% of their mean solution energy.", "In PBEsol, Quantum ESPRESSO's energies for each area differ from VASP's by 1.1% on average, in 82 of our bare films.", "On average over the 83 of our bare TiO2 films that had both, one-shot HSE06 differs from self-consistent HSE06 by 1.2% in the energy for each area, -0.04 eV (-0.4%) in the ionisation energy and +0.40 eV (+10.1%) in the gap.", "All these functionals put the anatase, brookite and α-PbO₂-type crystals under rutile, but calorimetry has the first two 27 and 7 meV per cation over it (Ranade et al., 2002), so comparisons of TiO2's phases are biased against rutile.", "A dopant's own empty level may be further off. One-shot gaps are wider than self-consistent ones by 10% in TiO2, 32% in CeO2, and within 5% of them in our other compounds that had both.", "A doped film often has several nearly tied forms, and which is lowest can change the vacuum's step by 1 eV, or as much as its whole size."], "thickness_at_the_crystal's_density_nm": 1.94, "segregation_energy_eV_per_Mg": {"about": "The film's energy with the dopants there, over that with them in its middle.", "in the top layer": {"r²SCAN+rVV10": -0.507, "r²SCAN": -0.381, "PBEsol": -0.361, "LDA": -0.44, "one-shot HSE06": -0.248, "methods_agree_on_the_sign": "yes"}, "in the second layer": {"r²SCAN+rVV10": 0.096, "r²SCAN": 0.073, "PBEsol": 0.076, "LDA": 0.182, "one-shot HSE06": 0.074, "methods_agree_on_the_sign": "yes"}}, "about_the_edges": "Against the vacuum beside each face. The film's own edges are its last filled and first empty levels, wherever in the film they lie.", "the_undoped_film's_own_edges_eV": {"r²SCAN+rVV10": {"top": {"ionisation_energy": 7.62, "electron_affinity": 5.25}, "bottom": {"ionisation_energy": 7.62, "electron_affinity": 5.26}, "gap": 2.36}, "one-shot HSE06": {"top": {"ionisation_energy": 8.31, "electron_affinity": 4.34}, "bottom": {"ionisation_energy": 8.31, "electron_affinity": 4.35}, "gap": 3.97}}, "about_the_sites": "Coordinations are Hoppe's effective ones, with their weighted bond lengths, and charges are Bader's. A vacancy's place is the undoped film's O site that is left over when the others are paired with the doped film's anions. Those often move so that two or more sites share the vacancy, and another of them, a few Å away, could then as well have been given.", "with_the_dopants": {"in the top layer": {"search": "PET-MAD relaxed 575 starts, of which 0 left the phase, and r²SCAN+rVV10 relaxed 3. Of PET-MAD's starts, 3 came from the forms that like dopants or hosts take. The others ended +0.12 and +0.25 eV from this one.", "r²SCAN+rVV10_change_in_the_bonds_far_from_them_A": 0.03, "that_change_in_each_layer_from_the_top_A": [0.44, 0.15, 0.09, 0.05, 0.02, 0.01], "solution_energy_eV_per_Mg": {"r²SCAN+rVV10": 1.115, "r²SCAN": 1.12, "PBEsol": 1.045, "LDA": 1.032, "one-shot HSE06": 1.135, "methods_agree_on_the_sign": "yes"}, "change_from_the_undoped_film_in_the_top's_vacuum_over_the_bottom's_eV": {"r²SCAN+rVV10": -0.57, "r²SCAN": -0.57, "PBEsol": -0.55, "LDA": -0.54}, "the_film's_own_edges_eV": {"r²SCAN+rVV10": {"top": {"ionisation_energy": 6.94, "electron_affinity": 4.74}, "bottom": {"ionisation_energy": 7.52, "electron_affinity": 5.32}, "gap": 2.2}, "one-shot HSE06": {"top": {"ionisation_energy": 7.65, "electron_affinity": 3.83}, "bottom": {"ionisation_energy": 8.23, "electron_affinity": 4.41}, "gap": 3.82}}, "r²SCAN+rVV10_sites": [{"what": "Mg", "depth_under_the_top_layer_A": -0.04, "coordination": 5.0, "bond_A": 2.084, "bader_charge_e": 1.7}, {"what": "O vacancy", "depth_under_the_top_layer_A": -1.35, "distances_to_those_before_A": [4.56]}]}, "in the second layer": {"search": "PET-MAD relaxed 576 starts, of which 0 left the phase, and r²SCAN+rVV10 relaxed 3. Of PET-MAD's starts, 4 came from the forms that like dopants or hosts take. The others ended +0.16 and +0.27 eV from this one.", "r²SCAN+rVV10_change_in_the_bonds_far_from_them_A": 0.03, "that_change_in_each_layer_from_the_top_A": [0.33, 0.3, 0.12, 0.06, 0.03, 0.01], "solution_energy_eV_per_Mg": {"r²SCAN+rVV10": 1.717, "r²SCAN": 1.574, "PBEsol": 1.482, "LDA": 1.654, "one-shot HSE06": 1.458, "methods_agree_on_the_sign": "yes"}, "change_from_the_undoped_film_in_the_top's_vacuum_over_the_bottom's_eV": {"r²SCAN+rVV10": -0.76, "r²SCAN": -0.76, "PBEsol": -0.65, "LDA": -0.64}, "the_film's_own_edges_eV": {"r²SCAN+rVV10": {"top": {"ionisation_energy": 6.83, "electron_affinity": 4.69}, "bottom": {"ionisation_energy": 7.59, "electron_affinity": 5.45}, "gap": 2.14}, "one-shot HSE06": {"top": {"ionisation_energy": 7.52, "electron_affinity": 3.84}, "bottom": {"ionisation_energy": 8.28, "electron_affinity": 4.59}, "gap": 3.68}}, "r²SCAN+rVV10_sites": [{"what": "Mg", "depth_under_the_top_layer_A": 3.44, "coordination": 6.0, "bond_A": 2.043, "bader_charge_e": 1.69}, {"what": "O vacancy", "depth_under_the_top_layer_A": 1.34, "distances_to_those_before_A": [4.13]}]}, "in the middle": {"search": "PET-MAD relaxed 577 starts, of which 0 left the phase, and r²SCAN+rVV10 relaxed 2. Of PET-MAD's starts, 5 came from the forms that like dopants or hosts take. The others ended +0.27 eV from this one.", "r²SCAN+rVV10_change_in_the_bonds_far_from_them_A": 0.02, "that_change_in_each_layer_from_the_top_A": [0.01, 0.03, 0.08, 0.5, 0.06, 0.03], "solution_energy_eV_per_Mg": {"r²SCAN+rVV10": 1.622, "r²SCAN": 1.501, "PBEsol": 1.407, "LDA": 1.472, "one-shot HSE06": 1.384, "methods_agree_on_the_sign": "yes"}, "change_from_the_undoped_film_in_the_top's_vacuum_over_the_bottom's_eV": {"r²SCAN+rVV10": 0.34, "r²SCAN": 0.35, "PBEsol": 0.33, "LDA": 0.33}, "the_film's_own_edges_eV": {"r²SCAN+rVV10": {"top": {"ionisation_energy": 7.75, "electron_affinity": 5.63}, "bottom": {"ionisation_energy": 7.4, "electron_affinity": 5.28}, "gap": 2.12}, "one-shot HSE06": {"top": {"ionisation_energy": 8.44, "electron_affinity": 4.73}, "bottom": {"ionisation_energy": 8.09, "electron_affinity": 4.39}, "gap": 3.71}}, "r²SCAN+rVV10_sites": [{"what": "Mg", "depth_under_the_top_layer_A": 9.68, "coordination": 4.9, "bond_A": 1.971, "bader_charge_e": 1.68}, {"what": "O vacancy", "depth_under_the_top_layer_A": 9.79, "distances_to_those_before_A": [2.02]}]}}, "r²SCAN+rVV10_structure_with_the_dopants_in_the_top_layer": {"cell_A": [[5.901, 0.0, 0.0], [0.0, 6.483, 0.0], [0.0, 0.0, 32.8]], "fractional_positions": {"O": "0.0001 0.0024 0.7868; 0.2722 0.2971 0.7570; 0.7289 0.2973 0.7570; 0.2720 0.7076 0.7570; 0.7287 0.7077 0.7570; 0.5003 0.0026 0.7128; 0.0004 0.0025 0.7110; 0.5000 0.5023 0.6892; 0.0006 0.5023 0.6876; 0.2499 0.8086 0.6508; 0.7507 0.8085 0.6508; 0.2498 0.1962 0.6506; 0.7506 0.1964 0.6506; 0.5019 0.5024 0.6109; 0.9995 0.5025 0.6108; 0.0002 0.0011 0.5898; 0.5004 0.0012 0.5896; 0.2499 0.3044 0.5509; 0.7514 0.3042 0.5507; 0.2498 0.6980 0.5506; 0.7512 0.6982 0.5505; 0.0008 0.0011 0.5124; 0.5000 0.0013 0.5124; 0.5002 0.4996 0.4903; 0.0006 0.4996 0.4902; 0.7498 0.8057 0.4516; 0.2507 0.8057 0.4516; 0.7498 0.1935 0.4514; 0.2505 0.1935 0.4513; 0.9999 0.4998 0.4127; 0.5000 0.4997 0.4125; 0.5003 0.9984 0.3912; 0.0002 0.9983 0.3911; 0.2504 0.2998 0.3517; 0.7500 0.2999 0.3517; 0.2503 0.6970 0.3515; 0.7499 0.6970 0.3515; 0.0002 0.9986 0.3133; 0.5002 0.9986 0.3133; 0.0002 0.4977 0.2910; 0.5001 0.4976 0.2909; 0.7502 0.8096 0.2485; 0.2501 0.8096 0.2485; 0.7502 0.1859 0.2484; 0.2500 0.1859 0.2484; 0.5002 0.4979 0.2133; 0.0001 0.4979 0.2132", "Mg": "0.0003 0.5024 0.7499", "Ti": "0.2277 0.0023 0.7498; 0.7728 0.0025 0.7496; 0.5007 0.5023 0.7452; 0.4987 0.0026 0.6561; 0.2361 0.5029 0.6503; 0.7508 0.5029 0.6480; 0.9989 0.0028 0.6472; 0.7434 0.0019 0.5524; 0.2554 0.0019 0.5523; 0.4986 0.5019 0.5500; 0.9989 0.5013 0.5475; 0.9996 0.9981 0.4557; 0.4995 0.0013 0.4539; 0.2508 0.4996 0.4492; 0.7474 0.4997 0.4490; 0.2493 0.9978 0.3559; 0.7510 0.9978 0.3559; 0.0001 0.4980 0.3468; 0.5001 0.4980 0.3465; 0.5002 0.9978 0.2587; 0.0002 0.9978 0.2586; 0.7503 0.4977 0.2456; 0.2500 0.4977 0.2455"}}, "run_times": ["a crystal's r²SCAN+rVV10 relaxation in VASP, with steps from PET-MAD, 3 runs (2 to 6 atoms): 70 to 370 s each on 8 vCPUs (AMD EPYC, Intel Xeon).", "a search of the faces with the learned potential PET-MAD, 4 runs (36 to 72 atoms): 146 to 462 s each on 16 vCPUs (AMD EPYC).", "a film's r²SCAN+rVV10 relaxation in VASP, with steps from PET-MAD, 16 runs (36 to 72 atoms): 846 to 3,177 s each on 16 vCPUs (AMD EPYC, Intel Xeon).", "a crystal's r²SCAN+rVV10 relaxation in VASP, with steps from PET-MAD, 2 runs (12 to 24 atoms): 394 to 976 s each on 16 vCPUs (AMD EPYC, Intel Xeon).", "a search of the dopants' sites with the learned potential PET-MAD, 12 runs (71 atoms): 125 to 310 s each on 32 vCPUs (AMD EPYC, Intel Xeon).", "a search of the dopants' sites with the learned potential PET-MAD, 4 runs (71 atoms): 25 to 267 s each on 8 vCPUs (AMD EPYC, Intel Xeon).", "a film's single points in VASP, in r²SCAN+rVV10, r²SCAN, PBEsol and the LDA, with Bader's charges by critic2, 4 runs (71 to 72 atoms): 1,731 to 3,639 s each on 16 vCPUs (AMD EPYC, Intel Xeon).", "a film's one-shot HSE06 single point in VASP, after one in r²SCAN+rVV10, 4 runs (71 to 72 atoms): 2,138 to 3,788 s each on 16 vCPUs (AMD EPYC).", "a crystal's single points in VASP, in r²SCAN+rVV10, r²SCAN, PBEsol and the LDA, with Bader's charges by critic2, 3 runs (2 to 12 atoms): 78 to 170 s each on 8 vCPUs (AMD EPYC).", "a crystal's one-shot HSE06 single point in VASP, after one in r²SCAN+rVV10, 3 runs (2 to 12 atoms): 34 to 351 s each on 8 vCPUs (AMD EPYC)."]}